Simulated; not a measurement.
{"formula": "BaAu2GeSe2S2", "space_group": "C2", "property": "spin–orbit splittings at the band edges", "method": {"name": "r²SCAN with spin–orbit coupling", "program": "dft", "known_error": "In our tests on 11 semiconductors with no atom heavier than tellurium, r²SCAN's split-off energies were typically 5% under the measured ones (in Carrier and Wei, arXiv:cond-mat/0403409), while its gaps are usually too narrow, and its spin splittings have had only one test against measurement (Sakano et al., arXiv:1205.3005)."}, "notes": ["The bands, and so the gap, were made self-consistent with spin–orbit coupling, with no atom moved.", "Coordinates of k are in the reciprocal axes of the conventional cell."], "caution": "The crystal's structure or ground state is in some doubt; see the notes after the results.", "structure": {"cell": {"a": 10.112, "b": 8.171, "c": 6.518, "beta": 129.05}, "sites": [["Ba", "2a", 0, 0, 0], ["Au", "2b", 0, 0.325, 0.5], ["Au", "2b", 0, 0.6818, 0.5], ["Ge", "2a", 0, 0.4899, 0], ["Se", "4c", 0.1812, 0.6623, 0.3743], ["S", "4c", 0.164, 0.3319, 0.96]], "relaxed_in": "r²SCAN+rVV10", "starting_structure": "a calculated one from the Open Quantum Materials Database"}, "values": {"r²SCAN_gap_without_the_coupling_eV": 0.97, "r²SCAN_gap_with_the_coupling_eV": 0.92, "valence_top_at": "near k = (0.06, 1, −0.06)", "conduction_bottom_at": "near k = (0, 0, 0.01)", "valence_spin_splitting_meV": 27, "valence_spin_splitting_coefficient_α_eV_Å": 0.27, "conduction_spin_splitting_meV": 7, "conduction_spin_splitting_coefficient_α_eV_Å": 0.26}, "ground_state": {"method": "r²SCAN+rVV10", "program": "dft", "energy_above_hull_meV_per_atom": 30, "magnetic_order": "none"}, "notes_on_the_results": {"notes": ["Without the coupling, neither edge is a threefold level that lies clear of the other bands, so no split-off energy is given.", "Spins at the valence edge: the band's two branches lie 27 meV apart. The edge lies 0.060 Å⁻¹ from the zone-boundary point k = (0, 1, 0), where time reversal makes them meet, and 7.6 meV higher than the band there. Near that point they part by 2αk, with a linear coefficient α of 0.27 eV Å roughly along [1 0 1] and 0.23 across it. The spins point towards the point or away from it, in a radial pattern, one way where k lies roughly along [1 0 1] and the other way where it lies across that. Their component along any one axis makes up at most 44% of their squared length, with each direction of k weighted by its splitting squared. Rashba's pattern makes up 0% of the spins' squared length, with the same weights.", "Spins at the conduction edge: the band's two branches lie 6.6 meV apart. The edge lies 0.013 Å⁻¹ from Γ, where time reversal makes them meet, and 1.0 meV lower than the band there. Near Γ they part by 2αk, with a linear coefficient α of 0.26 eV Å roughly along [1 0 3], 0.12 along [3 0 1], and 0.05 at right angles to both. The spins point towards the point or away from it, in a radial pattern, one way where k lies roughly along [0 0 1] and the other way where it lies across that. Their component along any one axis makes up at most 78% of their squared length, with each direction of k weighted by its splitting squared. Rashba's pattern makes up 6% of the spins' squared length, with the same weights.", "The remaining notes are on the crystal's structure and ground state.", "At its size, the gap in r²SCAN+rVV10 is typically 20 to 40% too narrow, by our tests, and can be under half the real one."]}, "run_times": {"this_property": ["r²SCAN single point, 2 runs (8 atoms): 9 s (48 k-points) and 22 s (192 k-points) on 4 vCPUs (AMD EPYC).", "r²SCAN single point with band energies (8 atoms, 108 k-points, bands at 150 k-points): 17 s on 16 vCPUs (AMD EPYC).", "r²SCAN single point with band energies (8 atoms, 108 k-points, bands at 10 k-points): 20 s on 4 vCPUs (AMD EPYC).", "r²SCAN+SOC single point with band energies (8 atoms, 4×4×4 k-mesh, with a search for the band edges over many further k-points): 36 s on 16 vCPUs (AMD EPYC).", "Together these used 18 vCPU-minutes."]}}